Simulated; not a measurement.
{"formula": "ZrNi15Sn4", "space_group": "P4/mmm", "property": "relaxed structure and formation energy", "method": {"name": "r²SCAN", "program": "dft", "known_error": "On alloys and other crystals with few anions or none in our tests, it missed measured formation enthalpies by 0.05 eV per atom and volumes by 1.5% on average. Its competing phases and elements may have used any of our builds. Put on one zero, their energies agreed within 0.13 meV per atom in nine of ten, but about one magnetic run in fifty ended in another state."}, "notes": ["A learned potential took the relaxation's first steps, and DFT finished it. No distortion of lower symmetry was looked for, except any that an order of spins or orbitals brings, so the crystal may be unstable against one.", "The values with spin–orbit coupling rest on a further run, with no atom moved. All the others leave it out.", "The hull is built from a list of measured and predicted phases of these elements, in the same method. Most of those were relaxed by a learned potential and then loosely by DFT, which in a few left the potential's cell as it was.", "In our tests the cohesive energies of 22 transition metals missed by 0.4 eV per atom on average, and a compound carries its elements' errors in proportion.", "The states at the Fermi level are averaged over about 0.1 eV.", "A label such as Ni1 counts that element's sites, in the structure's order.", "The formation energy is relative to ω-Zr (lower in r²SCAN than its usual form), ferromagnetic fcc Ni and grey Sn.", "Our list of phases has no other structure of this formula, so none was compared.", "r²SCAN puts grey tin, the reference for Sn, about 0.1 eV per atom too far below white tin, the metal (against the real difference in Mehl et al., arXiv:2010.07168). So a metal's formation energy can be about 0.1 eV too high for each Sn atom, as our fit to measured intermetallics also finds, with a wide scatter. That changes its energy above the hull only where elemental Sn is a competing phase."], "structure": {"cell": {"a": 3.7, "c": 18.402}, "sites": [["Zr", "1a", 0, 0, 0], ["Ni", "1c", 0.5, 0.5, 0], ["Ni", "2e", 0, 0.5, 0.5], ["Ni", "2h", 0.5, 0.5, 0.2011], ["Ni", "2h", 0.5, 0.5, 0.3999], ["Ni", "4i", 0, 0.5, 0.1008], ["Ni", "4i", 0, 0.5, 0.3002], ["Sn", "2g", 0, 0, 0.2007], ["Sn", "2g", 0, 0, 0.4003]], "relaxed_in": "r²SCAN", "before_relaxation": {"source": "a calculated one from the Alexandria database", "space_group": "P4/mmm", "cell": {"a": 3.744, "c": 18.612}, "sites": [["Zr", "1a", 0, 0, 0], ["Ni", "1c", 0.5, 0.5, 0], ["Ni", "2e", 0, 0.5, 0.5], ["Ni", "2h", 0.5, 0.5, 0.2011], ["Ni", "2h", 0.5, 0.5, 0.3996], ["Ni", "4i", 0, 0.5, 0.1006], ["Ni", "4i", 0, 0.5, 0.3001], ["Sn", "2g", 0, 0, 0.2006], ["Sn", "2g", 0, 0, 0.4003]]}}, "values": {"formation_energy_eV_per_atom": -0.189, "energy_above_hull_meV_per_atom": 10, "cohesive_energy_eV_per_atom": 4.61, "band_gap_eV": 0.0, "states_at_fermi_level_per_eV_per_atom": 0.42, "unenhanced_sommerfeld_coefficient_mJ_per_K2_per_mol_of_atoms": 1.0, "density_g_per_cm3": 9.54, "volume_Å3_per_atom": 12.59, "magnetic_order": "none", "formation_energy_with_spin_orbit_eV_per_atom": -0.188, "band_gap_with_spin_orbit_eV": 0.0, "states_at_fermi_level_with_spin_orbit_per_eV_per_atom": 0.41, "dimensions_of_bonding": 3, "is_polar": false, "nearest_neighbours_Å": {"Ni–Sn": 2.6, "Zr–Ni": 2.62}, "neighbours": {"Zr": "12 Ni at 2.62 Å [cuboctahedron]", "Ni1": "4 Zr at 2.62 Å and 8 Ni at 2.62 Å [cuboctahedron]", "Ni2, Ni3, Ni4 and Ni6": "4 Sn at 2.60 to 2.62 Å and 8 Ni at 2.60 to 2.62 Å [cuboctahedron]", "Ni5": "2 Sn at 2.61 Å, 8 Ni (2 at 2.61 and 6 at 2.62 Å) and 2 Zr at 2.62 Å [cuboctahedron]", "Sn1 and Sn2": "12 Ni at 2.60 to 2.62 Å [cuboctahedron]"}, "shortest_distances_of_other_pairs_Å": {"Sn–Sn": 3.67, "Zr–Sn": 3.69, "Zr–Zr": 3.7}, "lowest_mixture_of_other_formulas": [{"formula": "Ni3Sn2", "space_group": "Pnma", "share_of_atoms": 0.5, "formation_energy_eV_per_atom": -0.215, "structure_is_from": "the Materials Project"}, {"formula": "ZrNi5", "space_group": "F-43m", "share_of_atoms": 0.3, "formation_energy_eV_per_atom": -0.302, "structure_is_from": "the Materials Project"}, {"formula": "Ni", "share_of_atoms": 0.2}], "energy_above_that_mixture_meV_per_atom": 10}, "notes_on_the_results": {"notes": ["The relaxed crystal is itself among the listed phases, one from Alexandria.", "No lower state came from starting with parallel or opposed spins."]}, "run_times": {"relaxation_and_ground_state": ["The learned potential PET-OMat, first guess at the structure, which DFT may not use (20 atoms): 9 s on 4 vCPUs (Intel Xeon).", "r²SCAN single point, 9 runs (20 atoms): from 18 s (128 k-points, light settings) to 89 s (128 k-points, spin-polarised, light settings) on 4 vCPUs (Intel Xeon), summing to 7.8 min.", "r²SCAN single point, 2 runs (20 atoms): 26 s (128 k-points, spin-polarised, light settings) and 41 s (900 k-points) on 16 vCPUs (Intel Xeon).", "r²SCAN relaxation (20 atoms, 144 k-points, 6 steps): 20 s on 16 vCPUs (Intel Xeon).", "r²SCAN single point with band energies (20 atoms, 256 k-points, bands at 124 k-points): 41 s on 16 vCPUs (Intel Xeon).", "r²SCAN single point with density of states (20 atoms, 98 k-points, 784-point k-mesh for the density of states): 21 s on 16 vCPUs (Intel Xeon).", "r²SCAN+SOC single point with density of states (20 atoms, 98 k-points, 784-point k-mesh for the density of states): 65 s on 16 vCPUs (Intel Xeon).", "Together these used 89 vCPU-minutes."]}}